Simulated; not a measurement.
{"formula": "Cs2PaI2Cl4", "space_group": "I4/mmm", "property": "band gap", "method": {"name": "HSE06, without phonons or spin–orbit coupling", "program": "dft", "known_error": "We have no test on such magnets, and in our tests on four magnetic dioxides of actinides HSE06 missed the measured gap by 0.3 eV on average."}, "notes": ["Spin–orbit coupling, which is left out, splits a partly filled f shell, and may change this gap markedly.", "Coordinates of k are in the reciprocal axes of the conventional cell.", "The remaining notes are on the crystal's structure and ground state.", "Few compounds of Pa have been made, so a missing competing phase is likelier than usual.", "A partly filled 5f shell has several states in r²SCAN, and a calculation can end in one that is up to 0.1 eV per atom above the lowest, with another gap and another ranking of the magnetic orders.", "r²SCAN puts the filled 5f levels of protactinium too high and the empty ones too low, so the real gap may be much wider than r²SCAN's, as it was by 1.5 to 2 eV in our tests of three dioxides.", "r²SCAN+rVV10 can choose the wrong magnetic order, or give one to a crystal that really has none."], "caution": "The crystal's structure or ground state is in some doubt; see the notes after the results.", "values": {"band_gap_eV": 3.29, "gap_type": "direct", "valence_top_at": "zone-boundary point k = (0.5, 0, 0.5)", "conduction_bottom_at": "zone-boundary point k = (0.5, 0, 0.5)", "least_direct_gap_eV": 3.29, "band_gap_with_spin_orbit_eV": null}, "structure": {"cell": {"a": 7.899, "c": 10.928}, "sites": [["Cs", "4d", 0, 0.5, 0.25], ["Pa", "2a", 0, 0, 0], ["I", "4e", 0, 0, 0.2782], ["Cl", "8h", 0.2354, 0.2354, 0]], "relaxed_in": "r²SCAN+rVV10", "starting_structure": "a calculated one from the Alexandria database"}, "ground_state": {"method": "r²SCAN+rVV10", "program": "dft", "energy_above_hull_meV_per_atom": 19, "band_gap_eV": 1.2, "band_gap_with_spin_orbit_eV": 1.05, "magnetic_order": "ferromagnetic", "kind_of_order_is_decided_in_this_method": false}, "notes_on_the_results": {"notes": ["Both edges belong to the majority spin.", "The valence bands are as high at the zone-boundary point k = (0.5, 0.5, 0.5), to within 0.01 eV.", "HSE06 with spin–orbit coupling isn't set up here for magnets. The change that the coupling makes in r²SCAN+rVV10 would leave a gap of 3.14 eV, but what it does to this partly filled shell there needn't hold in HSE06.", "The remaining notes are on the crystal's structure and ground state.", "The ground state's moments on protactinium are the spins alone, without the orbital moments that spin–orbit coupling brings. The real moments on protactinium, and their order, may be quite different, or they may vanish.", "The magnetic order is undecided, since the lowest states are too close to rank with confidence. The spins lie 7.8 Å or more apart and hardly couple, so they would be paramagnetic at all but the lowest temperatures."]}, "run_times": {"this_property": ["HSE06 single point with band energies, 2 runs (9 atoms, 3×3×3 k-mesh, bands at 4 k-points, spin-polarised): 82 to 98 s each on 16 vCPUs (AMD EPYC).", "PBEsol+U single point, 2 runs (9 atoms, 2×2×2 k-mesh, spin-polarised): 6 s each on 4 vCPUs (AMD EPYC).", "PBEsol+U search for the lowest filling of the orbitals (9 atoms, 2×2×2 k-mesh, spin-polarised, light settings): 8 s on 4 vCPUs (Intel Xeon).", "Together these used 49 vCPU-minutes."]}}